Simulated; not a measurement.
{"property": "how strain changes a hop's barrier", "host": "rock-salt MgO", "formula": "MgO", "defect": "an interstitial Au", "symbol": "Au_i", "method": "Plane-wave PAW DFT, in a supercell of 160 sites with one k-point away from Γ, Gaussian smearing of 0.01 eV and no symmetry, at 0 K and without vibrations, dispersion or spin–orbit coupling. The starts are the lowest form and the highest saddle of the lowest path for long-range travel that a search with elastic bands had found in r²SCAN, without strain and with an older build. r²SCAN relaxed the atoms to 0.005 eV/Å without strain, and to 0.01 at each strain of the series. The saddle, to twice those forces, came from a minimum-mode search that tested its curvature and order once but not its ends, and was mostly followed by relaxations across that mode and our own Newton steps along it. HSE06 and PBEsol each moved the atoms again, without strain. Each method has its own lattice and elastic constants, and its cutoff's middle is 570 eV in r²SCAN, 510 eV in HSE06 and 510 eV in PBEsol. Each relaxed cell was searched for lower electronic states. A strained one starts from the unstrained structure and magnetic order, so another form may come lower under strain. Dipoles come from the stress less the perfect supercell's, averaged over the defect's own symmetry. Charged formation energies have Kumagai and Oba's correction, with r²SCAN's static permittivity and its slope in the strain. Their dipoles take the band edge's own slope, in place of the program's estimated offset. A barrier is a plain difference of energies.", "known_error": "This kind missed its check against measurements. The main methods missed five measured migration volumes, all small, by 93% of their mean size on average. Only one was in a host with a gap, germanium, where r²SCAN has the right sign but over twice the size. No saddle's anisotropy was checked. A migration volume can depend on the supercell's size, mostly in oxides and Ge. In r²SCAN a larger supercell changed 13 of 77 migration volumes by over 10% and 0.5 Å³, with a median of 19% among those. Ten of them were among the 32 in oxides, and two among the five in Ge.", "definitions": "Strain and stress are positive in tension. The conventional cell's a lies along x and its b in the plane of x and y, and tensors are listed as xx, yy, zz, yz, xz and xy. The elastic dipole is minus the formation energy's slope in the strain, with the atoms' chemical potentials fixed. The relaxation volume is that energy's slope in the pressure, where 1 Å³ is 6.24 meV/GPa. It's the crystal's change of volume at a fixed number of sites. An atom's listed neighbours are only its nearest, and may leave out bonds that are over about a tenth longer. A charged defect's values depend on where its electrons go, and have the Fermi level tied to the valence band's top unless they name the conduction band. Where a strain splits either edge, dipoles and slopes take its mean. The barrier is the saddle's energy over the lowest form's, which needn't lie beside it, and leaves out the defect's formation. The migration dipole is the saddle's less the mean over the lowest form's orientations, and a positive migration volume means that pressure raises the barrier. Under biaxial strain the crystal is a film on the named plane with a free face, and under uniaxial stress a bar along the named direction with free sides, both by linear elasticity. Slopes are for the printed orientation under each equivalent plane or direction. The series takes at each sign the one that lowers the energy most, as if the defect could turn, and does so for the form and the saddle separately, so it gives the easiest copy of this hop, which needn't be enough for long-range travel. The barrier's slopes hold only while a strain splits the lowest form's orientations by less than kT.", "notes": ["This charge needn't be the stable one at a given Fermi level."], "host_crystal": {"space_group": "Fm-3m", "a_b_c_Å": {"r²SCAN": [4.204, 4.204, 4.204], "HSE06": [4.202, 4.202, 4.202], "PBEsol": [4.215, 4.215, 4.215]}, "volume_per_atom_Å3": {"r²SCAN": 9.29, "HSE06": 9.27, "PBEsol": 9.36}, "bulk_modulus_GPa": {"r²SCAN": 167, "HSE06": 167, "PBEsol": 157}, "elastic_constants_in_r²SCAN_GPa": {"C11": 310, "C12": 95, "C44": 157}, "band_gap_eV": {"r²SCAN": 5.69, "HSE06": 6.55, "PBEsol": 4.62}, "gap_under_pressure_meV_per_GPa": {"r²SCAN": 61.2, "HSE06": 64.5, "PBEsol": 61.0}}, "lowest_form": {"charge": 1, "net_spin_μB": 0, "structure_in_r²SCAN": {"point_group_within_0.1_Å": "mm2", "in_words": "One Au lies between the sites, with 2 O at 1.95 Å, 2 Mg at 2.24 Å, 2 Mg at 2.54 to 2.55 Å and 2 Mg at 2.80 to 2.81 Å. One Mg has 3 O at 1.85 to 1.98 Å, 1 Au at 2.24 Å and 3 Mg at 2.51 to 2.63 Å, and lies 0.74 Å from a site of Mg, which in the perfect crystal has 6 neighbours at a mean 2.10 Å. The host's other largest moves are Mg by 0.74 Å, O by 0.45 Å and O by 0.45 Å.", "nearest_atoms_Å": ["Mg 0.24 0.77 0.77", "Au -0.24 -0.77 -0.77", "O 0.00 2.55 0.31", "O 0.00 0.31 2.54", "O -0.02 0.60 -2.13", "O -0.02 -2.14 0.60", "O 2.14 0.36 0.36", "Mg 0.26 -2.32 -2.31", "Mg -0.02 2.54 2.54", "Mg -2.21 0.37 -1.90", "Mg -2.22 -1.91 0.37", "Mg 2.17 0.27 2.49", "Mg 2.18 2.49 0.27", "Mg 2.10 -1.86 0.32", "Mg 2.10 0.32 -1.85"]}, "Bader_charges_and_volumes_in_r²SCAN": "Au +0.04 e and 17.0 Å³; Mg +1.69 e and 4.3 Å³; the perfect host's Mg +1.74 e and 4.4 Å³; the perfect host's O -1.74 e and 14.1 Å³", "elastic_dipole_eV": {"r²SCAN": [26.2, 41.9, 41.9, 3.2, 0.0, 0.0], "HSE06": [26.2, 41.3, 41.3, 3.0, 0.0, 0.0], "PBEsol": [24.7, 39.6, 39.6, 3.5, 0.0, 0.0]}, "relaxation_volume_Å3": {"r²SCAN": 35.2, "HSE06": 34.8, "PBEsol": 35.3}, "relaxation_volume_with_the_Fermi_level_at_the_conduction_band_Å3": {"r²SCAN": 45.0, "HSE06": 45.2, "PBEsol": 45.0}}, "saddle": {"charge": 1, "net_spin_μB": 0, "structure_in_r²SCAN": {"point_group_within_0.1_Å": "m", "in_words": "One Au lies between the sites, with 1 O at 1.98 Å, 2 O at 2.15 Å, 3 Mg at 2.24 to 2.35 Å and 1 Mg at 2.51 Å. One Mg has 3 O at 1.84 to 1.87 Å, 1 Au at 2.24 Å and 3 Mg at 2.48 to 2.51 Å, and lies 0.93 Å from a site of Mg, which in the perfect crystal has 6 neighbours at a mean 2.10 Å. The host's other largest moves are O by 0.54 Å, Mg by 0.39 Å and Mg by 0.39 Å.", "nearest_atoms_Å": ["Mg -0.77 -0.58 0.57", "Au 0.77 0.58 -0.57", "O -2.47 -0.07 0.07", "O -0.24 -0.08 2.30", "O -0.24 -2.30 0.08", "O 2.28 -0.33 0.33", "O -0.38 2.27 0.09", "O -0.38 -0.08 -2.27", "Mg 2.13 2.33 0.19", "Mg 2.13 -0.18 -2.33", "Mg -2.46 -2.31 0.01", "Mg -2.46 -0.01 2.31", "Mg -0.16 -2.30 2.30", "Mg -0.31 2.18 -2.18"]}, "Bader_charges_and_volumes_in_r²SCAN": "Au +0.00 e and 17.2 Å³; Mg +1.68 e and 4.2 Å³", "elastic_dipole_eV": {"r²SCAN": [40.1, 35.6, 35.6, -2.0, 0.2, -0.2], "HSE06": [39.3, 35.2, 35.2, -1.8, 0.2, -0.2], "PBEsol": [38.0, 33.7, 33.7, -1.8, -0.2, 0.2]}, "relaxation_volume_Å3": {"r²SCAN": 35.7, "HSE06": 35.1, "PBEsol": 35.8}, "relaxation_volume_with_the_Fermi_level_at_the_conduction_band_Å3": {"r²SCAN": 45.5, "HSE06": 45.4, "PBEsol": 45.5}}, "hop": {"largest_moves_between_its_ends": "Au by (0.0, -0.8, -0.8) Å", "barrier_eV": {"r²SCAN": 0.42, "HSE06": 0.38, "PBEsol": 0.39}, "migration_dipole_eV": {"r²SCAN": [3.4, -1.0, -1.0, -2.0, 0.2, -0.2], "HSE06": [3.0, -1.1, -1.1, -1.8, 0.2, -0.2], "PBEsol": [3.4, -1.0, -1.0, -1.8, -0.2, 0.2]}, "migration_volume_Å3": {"r²SCAN": 0.4, "HSE06": 0.3, "PBEsol": 0.5}, "slopes_of_the_barrier": {"meV_per_%_of_biaxial_strain": {"(0 0 1), (0 1 0)": {"r²SCAN": -30, "HSE06": -26, "PBEsol": -30}, "(1 0 0)": {"r²SCAN": 42, "HSE06": 40, "PBEsol": 40}}, "meV_per_%_of_strain_under_uniaxial_stress": {"[1 1 0], [1 0 -1]": {"r²SCAN": -13, "HSE06": -11, "PBEsol": -16}, "[1 -1 0], [1 0 1]": {"r²SCAN": -16, "HSE06": -15, "PBEsol": -12}, "[0 1 1]": {"r²SCAN": 41, "HSE06": 38, "PBEsol": 38}, "[0 1 -1]": {"r²SCAN": -1, "HSE06": 1, "PBEsol": 0}}}, "classical_rates_with_an_assumed_prefactor_of_1e13_per_s": {"at_400_°C": {"log10_of_hops_per_s": {"r²SCAN": 9.9, "HSE06": 10.1, "PBEsol": 10.0}, "factor_at_1_GPa_of_pressure": {"r²SCAN": 0.95, "HSE06": 0.97, "PBEsol": 0.95}, "range_of_the_methods_in_decades": 0.2}}}, "agreement_of_the_methods": "Each of the defect's volumes and slopes has 3 methods. Of the 10 that aren't close to zero, they agree on every sign, and their range is a median 6% of the largest size.", "series_in_r²SCAN": {"hydrostatic_pressure": {"volume_change_%": [-1.5, 0.0, 1.5], "pressure_GPa": [2.58, 0.0, -2.42], "lowest_form": {"mean_distance_from_Au_to_its_2_nearest_O_Å": [1.94, 1.946, 1.951]}, "saddle": {"mean_distance_from_Au_to_its_3_nearest_O_Å": [2.082, 2.093, 2.103]}, "barrier_eV": [0.421, 0.415, 0.408]}, "biaxial_strain_on_(0 0 1)_unless_another_is_named": {"strain_%": [-2.0, -1.0, 0.0, 1.0, 2.0], "stress_GPa": [-7.88, -3.7, 0.0, 3.26, 6.12], "volume_change_per_unit_strain": 1.39, "lowest_form": {"plane": ["(0 0 1)", "(0 0 1)", null, "(1 0 0)", "(1 0 0)"], "mean_distance_from_Au_to_its_2_nearest_O_Å": [1.937, 1.942, 1.946, 1.953, 1.964]}, "saddle": {"plane": ["(1 0 0)", "(1 0 0)", null, "(0 0 1)", "(0 0 1)"], "mean_distance_from_Au_to_its_3_nearest_O_Å": [2.081, 2.085, 2.093, 2.104, 2.123]}, "barrier_eV": [0.449, 0.444, 0.415, 0.548, 0.636]}, "uniaxial_stress_along_[1 1 0]_unless_another_is_named": {"strain_%": [-1.0, 0.0, 1.0], "stress_GPa": [-3.4, 0.0, 3.19], "volume_change_per_unit_strain": 0.66, "lowest_form": {"direction": ["[1 1 0]", null, "[0 1 1]"], "mean_distance_from_Au_to_its_2_nearest_O_Å": [1.944, 1.946, 1.945]}, "saddle": {"direction": ["[0 1 1]", null, "[1 -1 0]"], "mean_distance_from_Au_to_its_3_nearest_O_Å": [2.087, 2.093, 2.099]}, "barrier_eV": [0.409, 0.415, 0.52]}}, "run_times": ["r²SCAN relaxation and search for lower states of the perfect supercell, in the DFT code (160 atoms): 104 s on 8 vCPUs (AMD EPYC).", "r²SCAN relaxation and search for lower states, in the DFT code (161 atoms): 213 s on 8 vCPUs (Intel Xeon).", "r²SCAN relaxations and searches for lower states under strain of the perfect supercell, in the DFT code, 6 runs (160 atoms): 140 to 279 s each on 8 vCPUs (AMD EPYC).", "r²SCAN relaxations and searches for lower states under strain, in the DFT code (161 atoms): 1,618 s on 8 vCPUs (AMD EPYC 9755).", "r²SCAN saddle search and search for lower states, in the DFT code (161 atoms): 1,653 s on 8 vCPUs (Intel Xeon).", "r²SCAN saddle searches and searches for lower states under strain, in the DFT code (161 atoms): 4,281 s on 8 vCPUs (Intel Xeon).", "HSE06 relaxation and search for lower states of the perfect supercell, in the DFT code (160 atoms): 27 s on one H100.", "HSE06 relaxation and search for lower states, in the DFT code (161 atoms): 29 s on one H100.", "HSE06 saddle search and search for lower states, in the DFT code (161 atoms): 27 s on one H100.", "PBEsol relaxation and search for lower states of the perfect supercell, in the DFT code (160 atoms): 60 s on 8 vCPUs (AMD EPYC).", "PBEsol relaxation and search for lower states, in the DFT code (161 atoms): 109 s on 8 vCPUs (AMD EPYC).", "PBEsol saddle search and search for lower states, in the DFT code (161 atoms): 259 s on 8 vCPUs (Intel Xeon)."]}